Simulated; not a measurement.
{"formula": "Ca3ScSe4", "space_group": "Cmmm", "property": "magnetic ground state among collinear orders", "method": {"name": "r²SCAN", "program": "dft", "known_error": "On metals with no moment on V to Ni or in an f shell in our tests, it told rightly whether a magnet has a net moment or is an antiferromagnet in 4 of 7, gave moments to 7 of 18 that have no magnetic order, and made weak magnets' moments several times too large. Its competing phases and elements may have used any of our builds. Put on one zero, their energies agreed within 0.13 meV per atom in nine of ten, but about one magnetic run in fifty ended in another state."}, "notes": ["The moments are spins alone, and a site's is that within a sphere whose radius is about 0.4 of its atom's shortest bond.", "The polarisation is averaged over about 0.1 eV."], "caution": "Some of these results are doubtful; see the notes after them.", "values": {"magnetic_order": "ferromagnetic", "kind_of_order_is_decided_in_this_method": false, "net_moment_μB_per_formula_unit": 0.16, "magnetisation_T": 0.009, "site_moments_μB": {"Sc": 0.1}, "spin_polarisation_at_fermi_level_percent": 9, "list_of_orders": [{"order": "parallel spins", "energy_meV_per_magnetic_atom": 0}, {"order": "no moments", "energy_meV_per_magnetic_atom": 2.2}]}, "structure": {"cell": {"a": 8.23, "b": 11.589, "c": 4.082}, "sites": [["Ca", "2a", 0, 0, 0], ["Ca", "4f", 0.25, 0.25, 0.5], ["Sc", "2b", 0.5, 0, 0], ["Se", "4h", 0.263, 0, 0.5], ["Se", "4i", 0, 0.2576, 0]], "relaxed_in": "r²SCAN", "starting_structure": "a calculated one from the Alexandria database"}, "ground_state": {"method": "r²SCAN", "program": "dft", "energy_above_hull_meV_per_atom": 49}, "notes_on_the_results": {"notes": ["By their coarse meshes of k-points, the list's energies can be several meV off.", "The magnetic order is undecided, since the lowest states are too close to rank with confidence. The values are for one of them. DFT often gives a metal weak moments that the real one lacks, so this one's may not be real.", "This is the lowest state found from six collinear starts. The list's distances and energies, per Sc, are from rougher runs with fewer k-points, on the structure relaxed from parallel spins. With the full k-points, and relaxed only where that promised a gain, the best other state lies 1.4 meV per Sc higher."]}}